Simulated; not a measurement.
{"formula": "BaPdAs", "space_group": "P2_13", "property": "relaxed structure and formation energy", "method": {"name": "r²SCAN+rVV10", "program": "dft"}, "notes": ["A learned potential took the relaxation's first steps, and DFT finished it. No distortion of lower symmetry was looked for, except any that an order of spins or orbitals brings, so the crystal may be unstable against one.", "The hull is built from a list of measured and predicted phases of these elements, in the same method. Most of those were relaxed by a learned potential and then loosely by DFT, which in a few left the potential's cell as it was.", "In our tests the cohesive energies of 22 transition metals missed by 0.4 eV per atom on average, and a compound carries its elements' errors in proportion.", "The states at the Fermi level are averaged over about 0.1 eV.", "The formation energy is relative to bcc Ba, fcc Pd (ferromagnetic in r²SCAN+rVV10, unlike the real metal; the moments lower that metal by about 10 meV per Pd atom) and grey As."], "caution": "Some of these results are doubtful; see the notes after them.", "values": {"formation_energy_eV_per_atom": -1.066, "energy_above_hull_meV_per_atom": 0, "cohesive_energy_eV_per_atom": 4.31, "band_gap_eV": 0.0, "states_at_fermi_level_per_eV_per_atom": 0.29, "unenhanced_sommerfeld_coefficient_mJ_per_K2_per_mol_of_atoms": 0.68, "density_g_per_cm3": 6.88, "volume_Å3_per_atom": 25.63, "magnetic_order": "none", "dimensions_of_bonding": 3, "is_polar": false, "nearest_neighbours_Å": {"Pd–As": 2.45, "Ba–As": 3.32}, "neighbours": {"Ba": "4 As (1 at 3.32 and 3 at 3.34 Å) [BaAs₄, all to one side, with angles of 79 and 116°; 3 more As at 4.06 Å]", "Pd": "3 As at 2.45 Å [PdAs₃ trigonal plane]", "As": "3 Pd at 2.45 Å and 4 Ba (1 at 3.32 and 3 at 3.34 Å)"}, "shortest_distances_of_other_pairs_Å": {"Ba–Pd": 3.4}, "lowest_mixture_of_other_formulas": [{"formula": "Ba4Pd5As5", "space_group": "Cmcm", "share_of_atoms": 0.424, "formation_energy_eV_per_atom": -1.003, "structure_is_by_analogy": true}, {"formula": "BaPd3As", "space_group": "I4_1md", "share_of_atoms": 0.303, "formation_energy_eV_per_atom": -0.761, "structure_is_by_analogy": true}, {"formula": "Ba5As4", "space_group": "Cmce", "share_of_atoms": 0.273, "formation_energy_eV_per_atom": -1.375, "structure_is_by_analogy": true}], "energy_above_that_mixture_meV_per_atom": -34}, "structure": {"cell": {"a": 6.75}, "sites": [["Ba", "4a", 0.1129, 0.1129, 0.1129], ["Pd", "4a", 0.4037, 0.4037, 0.4037], ["As", "4a", 0.8285, 0.8285, 0.8285]], "relaxed_in": "r²SCAN+rVV10", "before_relaxation": {"source": "a calculated one from the Alexandria database", "space_group": "P2_13", "cell": {"a": 6.847}, "sites": [["Ba", "4a", 0.1091, 0.1091, 0.1091], ["Pd", "4a", 0.4047, 0.4047, 0.4047], ["As", "4a", 0.8281, 0.8281, 0.8281]]}}, "notes_on_the_results": {"notes": ["Through its 4 As, Ba shares edges with 3 Pd, and corners with 12 Ba (Ba–As–Ba 77 to 134°) and 6 Pd. Through its 3 As, Pd shares edges with 3 Ba, and corners with 6 Ba and 6 Pd (Pd–As–Pd 117°).", "Another structure of this formula, one built by analogy with a form of SrPdAs, in space group P6_3/mmc, lies 5 meV per atom below the crystal, which counts as a tie, and has nearly the same volume.", "Another structure of this formula, one from the Materials Project in space group P-6m2, lies 3 meV per atom below the crystal, which counts as a tie, and has nearly the same volume.", "The relaxed crystal is itself among the listed phases, one built by analogy with a form of BaPtAs.", "No lower state came from starting with parallel spins.", "It has no gap, as the valence and conduction bands overlap, by at least 0.43 eV."], "on_the_method": {"known_error": "On compounds with a large volume per atom in our tests, it missed measured formation enthalpies by 0.06 eV per atom and volumes by 1.7% on average. Its competing phases and elements may have used any of our builds. Put on one zero, their energies agreed within 0.13 meV per atom in nine of ten, but about one magnetic run in fifty ended in another state."}}, "run_times": {"relaxation_and_ground_state": ["The learned potential PET-MAD, first guess at the structure, which DFT may not use (12 atoms): 10 s on 4 vCPUs (AMD EPYC).", "r²SCAN+rVV10 single point, 4 runs (12 atoms): from 20 s (32 k-points, spin-polarised) to 24 s (108 k-points, spin-polarised, light settings) on 4 vCPUs (Intel Xeon), summing to 86 s.", "r²SCAN+rVV10 single point (12 atoms, 432 k-points): 11 s on 16 vCPUs (Intel Xeon).", "r²SCAN+rVV10 relaxation (12 atoms, 128 k-points, 4 steps): 31 s on 16 vCPUs (Intel Xeon).", "r²SCAN+rVV10 single point with band energies, 2 runs (12 atoms, 128 k-points): 22 s (bands at 58 k-points) and 34 s (bands at 163 k-points) on 16 vCPUs (Intel Xeon).", "r²SCAN+rVV10 single point with band energies, 2 runs (12 atoms, 128 k-points): 17 s (bands at 10 k-points) and 22 s (bands at 12 k-points) on 4 vCPUs (Intel Xeon).", "Together these used 35 vCPU-minutes."]}}